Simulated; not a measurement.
{"material": "amorphous Ti₀.₇Sn₀.₃O₂ on 4H-SiC", "family": "amorphous insulators on GaN and silicon carbide", "design": {"channel": "4H-SiC", "host": "Ti", "guest": "Sn", "share": 0.3, "nitrogen": 0}, "what": "one periodic stack of amorphous Ti₀.₇Sn₀.₃O₂ and 4H-SiC(0001), with two interfaces", "formula": "Sn10Ti23C120H24O78Si120", "method": "Quenched from the melt with the learned potential PET-MAD, and partly relaxed in r²SCAN with the channel's inner planes held. The barriers use this stack's line-up, HSE06 edges for the channel, and dielectric-dependent PBE0 edges for the vibrating glass. The channel is two mirrored halves, whose backs are capped with hydrogen and face each other across a gap.", "check_against_measurements": {"summary": "Barriers for holes were compared with 18 photoemission values from three groups, mostly of simple oxides on GaN. A change of insulator within one group's values was 0.63 eV off, against 1.03 eV for predicting no change, but among the metal oxides alone it was hardly better than predicting no change. Barriers for electrons failed the same check (1.6 eV off, no better than no change), and oxynitrides, the interface's own dipole and the other properties are unchecked.", "properties": {"barrier for holes": {"bar": "missed, with an error in a change of 0.63 eV, where 0.5 was allowed and predicting no change gives 1.03", "least_change_taken_as_resolved": "0.65 eV"}}, "failed": {"barrier for electrons": "an error in a change of 1.63 eV, against a bar of 0.50 and 1.60 for predicting no change"}}, "known_limit": "Against 12 measured cases on GaN and SiC, ten of this method's conduction edges were within about 0.8 eV, as often high as low. MgO's was about 3 eV too low, and that of an oxide of Al and Ti 1.5 eV too high. So a change in the barrier for electrons between insulators was no better than predicting none.", "caveats": ["By our own rule, a cell is partly crystallised if its cations' strongest Bragg peak is over half a perfect crystal's. Glassy ones have 0.15 to 0.4 of it, and some lie between.", "The hybrid's gaps of these glasses can miss those of real films by about 2 eV either way. Silica's is 9.9 eV against a measured 8.9 (Afanas'ev and Stesmans, 2000), and MgO's barriers on GaN are 2.3 eV for holes and 0.1 for electrons, against a measured 1.2 and 2.8 (Supardan and colleagues, 2019)."], "quench_ps": 13.8, "partly_crystallised": false, "strongest_bragg_peak_of_the_cations": 0.338, "barriers_ev": {"electrons": -0.35, "holes": 1.988}, "r2scan_gap_at_one_k_point_ev": 1.59, "largest_force_left_ev_angstrom": 0.498, "structure_from_learned_potential": {"lattice_angstrom": [[9.228, 5.328, 0.0], [-9.228, 5.328, 0.0], [0.0, 0.0, 45.138]], "sites_fractional": [["Si", 0.0006, 0.5037, 0.6078], ["Si", 0.1636, 0.8372, 0.6086], ["Si", 0.9985, 0.0017, 0.6084], ["Si", 0.1637, 0.3375, 0.6079], ["Si", 0.3314, 0.6682, 0.6078], ["Si", 0.3289, 0.1678, 0.6061], ["Si", 0.4975, 0.5042, 0.608], ["Si", 0.6636, 0.8362, 0.6084], ["Si", 0.4992, 0.003, 0.6058], ["Si", 0.6648, 0.3383, 0.6063], ["Si", 0.8306, 0.6685, 0.6086], ["Si", 0.8309, 0.1687, 0.6074], ["C", 0.1666, 0.6713, 0.5936], ["C", 0.3316, 0.0021, 0.5928], ["C", 0.1639, 0.1698, 0.5934], ["C", 0.3318, 0.5021, 0.5931], ["C", 0.4979, 0.8351, 0.5932], ["C", 0.4967, 0.3363, 0.593], ["C", 0.6647, 0.6699, 0.5937], ["C", 0.8314, 0.0008, 0.5938], ["C", 0.6651, 0.1709, 0.5925], ["C", 0.8329, 0.5028, 0.5935], ["C", 0.9969, 0.8344, 0.5936], ["C", 0.9975, 0.3353, 0.593], ["Si", 0.1667, 0.6677, 0.552], ["Si", 0.3327, 0.9999, 0.5514], ["Si", 0.1659, 0.1673, 0.5517], ["Si", 0.3331, 0.5002, 0.5517], ["Si", 0.4995, 0.8332, 0.5516], ["Si", 0.4992, 0.334, 0.5515], ["Si", 0.6665, 0.6676, 0.552], ["Si", 0.833, 0.9996, 0.552], ["Si", 0.6667, 0.1677, 0.5513], ["Si", 0.8336, 0.5006, 0.5518], ["Si", 0.9992, 0.8332, 0.5521], ["Si", 0.9996, 0.3336, 0.5517], ["C", 0.1667, 0.5, 0.5375], ["C", 0.3333, 0.8333, 0.5375], ["C", 0.1667, 1.0, 0.5375], ["C", 0.3333, 0.3333, 0.5375], ["C", 0.5, 0.6667, 0.5375], ["C", 0.5, 0.1667, 0.5375], ["C", 0.6667, 0.5, 0.5375], ["C", 0.8333, 0.8333, 0.5375], ["C", 0.6667, 1.0, 0.5375], ["C", 0.8333, 0.3333, 0.5375], ["C", 0.0, 0.6667, 0.5375], ["C", 0.0, 0.1667, 0.5375], ["Si", 0.1667, 0.5, 0.4956], ["Si", 0.3333, 0.8333, 0.4956], ["Si", 0.1667, 1.0, 0.4956], ["Si", 0.3333, 0.3333, 0.4956], ["Si", 0.5, 0.6667, 0.4956], ["Si", 0.5, 0.1667, 0.4956], ["Si", 0.6667, 0.5, 0.4956], ["Si", 0.8333, 0.8333, 0.4956], ["Si", 0.6667, 1.0, 0.4956], ["Si", 0.8333, 0.3333, 0.4956], ["Si", 0.0, 0.6667, 0.4956], ["Si", 0.0, 0.1667, 0.4956], ["C", 0.1667, 0.6667, 0.4816], ["C", 0.3333, 0.0, 0.4816], ["C", 0.1667, 0.1667, 0.4816], ["C", 0.3333, 0.5, 0.4816], ["C", 0.5, 0.8333, 0.4816], ["C", 0.5, 0.3333, 0.4816], ["C", 0.6667, 0.6667, 0.4816], ["C", 0.8333, 0.0, 0.4816], ["C", 0.6667, 0.1667, 0.4816], ["C", 0.8333, 0.5, 0.4816], ["C", 0.0, 0.8333, 0.4816], ["C", 0.0, 0.3333, 0.4816], ["Si", 0.1667, 0.6667, 0.4398], ["Si", 0.3333, 0.0, 0.4398], ["Si", 0.1667, 0.1667, 0.4398], ["Si", 0.3333, 0.5, 0.4398], ["Si", 0.5, 0.8333, 0.4398], ["Si", 0.5, 0.3333, 0.4398], ["Si", 0.6667, 0.6667, 0.4398], ["Si", 0.8333, 0.0, 0.4398], ["Si", 0.6667, 0.1667, 0.4398], ["Si", 0.8333, 0.5, 0.4398], ["Si", 0.0, 0.8333, 0.4398], ["Si", 0.0, 0.3333, 0.4398], ["C", 1.0, 0.5, 0.426], ["C", 0.1667, 0.8333, 0.426], ["C", 0.0, 0.0, 0.426], ["C", 0.1667, 0.3333, 0.426], ["C", 0.3333, 0.6667, 0.426], ["C", 0.3333, 0.1667, 0.426], ["C", 0.5, 0.5, 0.426], ["C", 0.6667, 0.8333, 0.426], ["C", 0.5, 1.0, 0.426], ["C", 0.6667, 0.3333, 0.426], ["C", 0.8333, 0.6667, 0.426], ["C", 0.8333, 0.1667, 0.426], ["Si", 1.0, 0.5, 0.384], ["Si", 0.1667, 0.8333, 0.384], ["Si", 0.0, 0.0, 0.384], ["Si", 0.1667, 0.3333, 0.384], ["Si", 0.3333, 0.6667, 0.384], ["Si", 0.3333, 0.1667, 0.384], ["Si", 0.5, 0.5, 0.384], ["Si", 0.6667, 0.8333, 0.384], ["Si", 0.5, 1.0, 0.384], ["Si", 0.6667, 0.3333, 0.384], ["Si", 0.8333, 0.6667, 0.384], ["Si", 0.8333, 0.1667, 0.384], ["C", 0.1667, 0.6667, 0.37], ["C", 0.3333, 0.0, 0.37], ["C", 0.1667, 0.1667, 0.37], ["C", 0.3333, 0.5, 0.37], ["C", 0.5, 0.8333, 0.37], ["C", 0.5, 0.3333, 0.37], ["C", 0.6667, 0.6667, 0.37], ["C", 0.8333, 0.0, 0.37], ["C", 0.6667, 0.1667, 0.37], ["C", 0.8333, 0.5, 0.37], ["C", 0.0, 0.8333, 0.37], ["C", 0.0, 0.3333, 0.37], ["H", 0.1667, 0.6667, 0.3463], ["H", 0.3333, 0.0, 0.3463], ["H", 0.1667, 0.1667, 0.3463], ["H", 0.3333, 0.5, 0.3463], ["H", 0.5, 0.8333, 0.3463], ["H", 0.5, 0.3333, 0.3463], ["H", 0.6667, 0.6667, 0.3463], ["H", 0.8333, 0.0, 0.3463], ["H", 0.6667, 0.1667, 0.3463], ["H", 0.8333, 0.5, 0.3463], ["H", 0.0, 0.8333, 0.3463], ["H", 0.0, 0.3333, 0.3463], ["Si", 0.0023, 0.5004, 0.9988], ["Si", 0.1724, 0.8349, 0.9987], ["Si", 0.9967, 0.9982, 0.9993], ["Si", 0.1657, 0.3375, 0.9997], ["Si", 0.3345, 0.6683, 0.9995], ["Si", 0.3268, 0.164, 0.9992], ["Si", 0.4996, 0.5063, 0.9998], ["Si", 0.6651, 0.8338, 0.0016], ["Si", 0.4983, 0.0006, 0.001], ["Si", 0.664, 0.3321, 0.9999], ["Si", 0.8303, 0.6614, 0.9979], ["Si", 0.8291, 0.166, 0.9997], ["C", 0.1676, 0.6673, 0.0136], ["C", 0.3328, 0.0019, 0.0145], ["C", 0.1625, 0.1671, 0.0134], ["C", 0.3327, 0.5021, 0.0144], ["C", 0.4985, 0.8338, 0.0146], ["C", 0.4965, 0.3343, 0.0125], ["C", 0.6687, 0.668, 0.0144], ["C", 0.8328, 0.0007, 0.0141], ["C", 0.6643, 0.167, 0.0145], ["C", 0.8331, 0.4983, 0.0131], ["C", 0.0001, 0.8311, 0.0119], ["C", 0.9972, 0.3326, 0.0137], ["Si", 0.1668, 0.6668, 0.0553], ["Si", 0.3331, 0.0003, 0.0558], ["Si", 0.1658, 0.1667, 0.0553], ["Si", 0.3332, 0.5005, 0.0557], ["Si", 0.4993, 0.8331, 0.056], ["Si", 0.4991, 0.3334, 0.055], ["Si", 0.6674, 0.6668, 0.0557], ["Si", 0.8337, 0.0004, 0.0557], ["Si", 0.6664, 0.167, 0.0559], ["Si", 0.8336, 0.4999, 0.0551], ["Si", 1.0, 0.8326, 0.0547], ["Si", 0.9994, 0.3333, 0.0554], ["C", 0.1667, 0.5, 0.0696], ["C", 0.3333, 0.8333, 0.0696], ["C", 0.1667, 1.0, 0.0696], ["C", 0.3333, 0.3333, 0.0696], ["C", 0.5, 0.6667, 0.0696], ["C", 0.5, 0.1667, 0.0696], ["C", 0.6667, 0.5, 0.0696], ["C", 0.8333, 0.8333, 0.0696], ["C", 0.6667, 1.0, 0.0696], ["C", 0.8333, 0.3333, 0.0696], ["C", 0.0, 0.6667, 0.0696], ["C", 0.0, 0.1667, 0.0696], ["Si", 0.1667, 0.5, 0.1116], ["Si", 0.3333, 0.8333, 0.1116], ["Si", 0.1667, 1.0, 0.1116], ["Si", 0.3333, 0.3333, 0.1116], ["Si", 0.5, 0.6667, 0.1116], ["Si", 0.5, 0.1667, 0.1116], ["Si", 0.6667, 0.5, 0.1116], ["Si", 0.8333, 0.8333, 0.1116], ["Si", 0.6667, 1.0, 0.1116], ["Si", 0.8333, 0.3333, 0.1116], ["Si", 0.0, 0.6667, 0.1116], ["Si", 0.0, 0.1667, 0.1116], ["C", 0.1667, 0.6667, 0.1255], ["C", 0.3333, 0.0, 0.1255], ["C", 0.1667, 0.1667, 0.1255], ["C", 0.3333, 0.5, 0.1255], ["C", 0.5, 0.8333, 0.1255], ["C", 0.5, 0.3333, 0.1255], ["C", 0.6667, 0.6667, 0.1255], ["C", 0.8333, 0.0, 0.1255], ["C", 0.6667, 0.1667, 0.1255], ["C", 0.8333, 0.5, 0.1255], ["C", 0.0, 0.8333, 0.1255], ["C", 0.0, 0.3333, 0.1255], ["Si", 0.1667, 0.6667, 0.1674], ["Si", 0.3333, 0.0, 0.1674], ["Si", 0.1667, 0.1667, 0.1674], ["Si", 0.3333, 0.5, 0.1674], ["Si", 0.5, 0.8333, 0.1674], ["Si", 0.5, 0.3333, 0.1674], ["Si", 0.6667, 0.6667, 0.1674], ["Si", 0.8333, 0.0, 0.1674], ["Si", 0.6667, 0.1667, 0.1674], ["Si", 0.8333, 0.5, 0.1674], ["Si", 0.0, 0.8333, 0.1674], ["Si", 0.0, 0.3333, 0.1674], ["C", 1.0, 0.5, 0.1812], ["C", 0.1667, 0.8333, 0.1812], ["C", 0.0, 0.0, 0.1812], ["C", 0.1667, 0.3333, 0.1812], ["C", 0.3333, 0.6667, 0.1812], ["C", 0.3333, 0.1667, 0.1812], ["C", 0.5, 0.5, 0.1812], ["C", 0.6667, 0.8333, 0.1812], ["C", 0.5, 1.0, 0.1812], ["C", 0.6667, 0.3333, 0.1812], ["C", 0.8333, 0.6667, 0.1812], ["C", 0.8333, 0.1667, 0.1812], ["Si", 1.0, 0.5, 0.2231], ["Si", 0.1667, 0.8333, 0.2231], ["Si", 0.0, 0.0, 0.2231], ["Si", 0.1667, 0.3333, 0.2231], ["Si", 0.3333, 0.6667, 0.2231], ["Si", 0.3333, 0.1667, 0.2231], ["Si", 0.5, 0.5, 0.2231], ["Si", 0.6667, 0.8333, 0.2231], ["Si", 0.5, 1.0, 0.2231], ["Si", 0.6667, 0.3333, 0.2231], ["Si", 0.8333, 0.6667, 0.2231], ["Si", 0.8333, 0.1667, 0.2231], ["C", 0.1667, 0.6667, 0.2371], ["C", 0.3333, 0.0, 0.2371], ["C", 0.1667, 0.1667, 0.2371], ["C", 0.3333, 0.5, 0.2371], ["C", 0.5, 0.8333, 0.2371], ["C", 0.5, 0.3333, 0.2371], ["C", 0.6667, 0.6667, 0.2371], ["C", 0.8333, 0.0, 0.2371], ["C", 0.6667, 0.1667, 0.2371], ["C", 0.8333, 0.5, 0.2371], ["C", 0.0, 0.8333, 0.2371], ["C", 0.0, 0.3333, 0.2371], ["H", 0.1667, 0.6667, 0.2608], ["H", 0.3333, 0.0, 0.2608], ["H", 0.1667, 0.1667, 0.2608], ["H", 0.3333, 0.5, 0.2608], ["H", 0.5, 0.8333, 0.2608], ["H", 0.5, 0.3333, 0.2608], ["H", 0.6667, 0.6667, 0.2608], ["H", 0.8333, 0.0, 0.2608], ["H", 0.6667, 0.1667, 0.2608], ["H", 0.8333, 0.5, 0.2608], ["H", 0.0, 0.8333, 0.2608], ["H", 0.0, 0.3333, 0.2608], ["O", 0.0046, 0.3535, 0.8131], ["Ti", 0.8076, 0.9394, 0.9353], ["O", 0.9751, 0.0477, 0.9101], ["O", 0.2441, 0.8663, 0.7499], ["O", 0.4789, 0.8135, 0.9163], ["Ti", 0.2405, 0.9821, 0.7842], ["O", 0.5034, 0.3186, 0.695], ["O", 0.0302, 0.3559, 0.9124], ["Ti", 0.1476, 0.3996, 0.7313], ["O", 0.5076, 0.5363, 0.9646], ["O", 0.7037, 0.7764, 0.916], ["O", 0.3335, 0.0138, 0.6919], ["Ti", 0.1899, 0.4594, 0.8355], ["O", 0.7009, 0.6568, 0.7867], ["Sn", 0.7458, 0.4942, 0.9294], ["O", 0.5858, 0.8676, 0.7965], ["O", 0.0867, 0.488, 0.7582], ["Sn", 0.2898, 0.0192, 0.8649], ["Ti", 0.3452, 0.8707, 0.934], ["O", 0.6108, 0.6477, 0.6938], ["O", 0.1609, 0.3531, 0.6435], ["O", 0.293, 0.1357, 0.7612], ["O", 0.8314, 0.4827, 0.7897], ["Sn", 0.4918, 0.1678, 0.666], ["O", 0.8033, 0.2924, 0.7453], ["O", 0.6469, 0.8383, 0.6446], ["Ti", 0.8795, 0.1606, 0.8292], ["O", 0.2613, 0.0895, 0.8238], ["O", 0.492, 0.0459, 0.9124], ["O", 0.8406, 0.9286, 0.7496], ["O", 0.0208, 0.5047, 0.9629], ["Ti", 0.9706, 0.0406, 0.722], ["O", 0.0389, 0.3861, 0.6982], ["Ti", 0.1615, 0.0734, 0.933], ["O", 0.2969, 0.1432, 0.9637], ["O", 0.8835, 0.0046, 0.8173], ["Ti", 0.9159, 0.3793, 0.7791], ["O", 0.3376, 0.4366, 0.8583], ["O", 0.1295, 0.8217, 0.8554], ["O", 0.7597, 0.1817, 0.7982], ["Ti", 0.5141, 0.661, 0.9345], ["O", 0.7873, 0.4826, 0.7015], ["Sn", 0.6889, 0.0158, 0.6719], ["O", 0.1975, 0.6855, 0.9169], ["Ti", 0.6556, 0.4706, 0.7837], ["O", 0.3439, 0.5248, 0.916], ["Ti", 0.576, 0.948, 0.884], ["O", 0.5772, 0.3576, 0.7495], ["Ti", 0.474, 0.671, 0.6762], ["O", 0.4978, 0.0026, 0.9648], ["O", 0.3096, 0.545, 0.6951], ["O", 0.3916, 0.237, 0.8701], ["Ti", 0.6846, 0.311, 0.7209], ["O", 0.5605, 0.8181, 0.8571], ["O", 0.6612, 0.8354, 0.9655], ["Sn", 0.1421, 0.988, 0.6722], ["O", 0.044, 0.8705, 0.7861], ["O", 0.5101, 0.0142, 0.6421], ["Ti", 0.3874, 0.3866, 0.8944], ["O", 0.8222, 0.6594, 0.6442], ["O", 0.0071, 0.0071, 0.6439], ["O", 0.7678, 0.1161, 0.8632], ["O", 0.017, 0.5105, 0.6433], ["O", 0.324, 0.1584, 0.6427], ["Ti", 0.3529, 0.2607, 0.7283], ["Ti", 0.9371, 0.1856, 0.892], ["O", 0.8214, 0.1639, 0.6426], ["O", 0.3059, 0.6428, 0.8205], ["O", 0.6607, 0.3235, 0.9635], ["O", 0.5677, 0.4853, 0.9115], ["O", 0.8533, 0.0401, 0.6954], ["O", 0.3309, 0.6563, 0.6437], ["O", 0.1699, 0.3606, 0.9641], ["Sn", 0.5884, 0.0346, 0.7765], ["O", 0.7394, 0.0515, 0.9146], ["Sn", 0.0273, 0.7106, 0.7311], ["O", 0.0374, 0.2296, 0.858], ["Sn", 0.8525, 0.8582, 0.7882], ["O", 0.9865, 0.9912, 0.9626], ["O", 0.0393, 0.2163, 0.7429], ["Ti", 0.1465, 0.4872, 0.6677], ["O", 0.8186, 0.6439, 0.962], ["O", 0.5267, 0.3749, 0.8121], ["O", 0.241, 0.347, 0.8085], ["O", 0.5259, 0.0447, 0.7375], ["Sn", 0.0675, 0.6596, 0.8828], ["Ti", 0.6589, 0.1595, 0.937], ["O", 0.5037, 0.5146, 0.6442], ["O", 0.8075, 0.1531, 0.964], ["Ti", 0.3512, 0.8797, 0.7153], ["Ti", 0.4482, 0.8251, 0.8257], ["O", 0.5048, 0.8509, 0.6932], ["O", 0.2214, 0.9689, 0.9097], ["O", 0.6489, 0.3445, 0.6426], ["O", 0.8845, 0.6201, 0.8992], ["O", 0.241, 0.2408, 0.9149], ["O", 0.1931, 0.721, 0.702], ["O", 0.0126, 0.8825, 0.7066], ["O", 0.3281, 0.4009, 0.7392], ["O", 0.401, 0.9589, 0.8002], ["Ti", 0.3482, 0.2969, 0.829], ["Ti", 0.1589, 0.4905, 0.9376], ["O", 0.7368, 0.3121, 0.9133], ["O", 0.3426, 0.674, 0.963], ["O", 0.203, 0.8466, 0.9632], ["O", 0.6553, 0.1747, 0.6894], ["O", 0.1646, 0.8514, 0.644], ["Sn", 0.6688, 0.523, 0.6724], ["O", 0.1889, 0.1571, 0.7029], ["O", 0.0975, 0.5185, 0.8612], ["O", 0.4389, 0.9579, 0.8579]]}, "structure_after_r2scan": {"lattice_angstrom": [[9.228, 5.328, 0.0], [-9.228, 5.328, 0.0], [0.0, 0.0, 45.138]], "sites_fractional": [["Si", 0.002, 0.501, 0.6073], ["Si", 0.166, 0.835, 0.6078], ["Si", 0.9999, 0.0006, 0.6077], ["Si", 0.1661, 0.3359, 0.6073], ["Si", 0.3339, 0.6651, 0.6071], ["Si", 0.3327, 0.167, 0.6059], ["Si", 0.4995, 0.5025, 0.6071], ["Si", 0.6664, 0.8333, 0.6075], ["Si", 0.5017, 0.0004, 0.6055], ["Si", 0.6685, 0.3372, 0.6058], ["Si", 0.8342, 0.6671, 0.608], ["Si", 0.8331, 0.1668, 0.6074], ["C", 0.1684, 0.669, 0.594], ["C", 0.334, 0.0006, 0.5932], ["C", 0.1669, 0.1683, 0.5939], ["C", 0.3337, 0.5, 0.5928], ["C", 0.4999, 0.8329, 0.5934], ["C", 0.4999, 0.3351, 0.5935], ["C", 0.6676, 0.6676, 0.5938], ["C", 0.833, 0.9997, 0.5938], ["C", 0.6673, 0.1693, 0.593], ["C", 0.8354, 0.5017, 0.5936], ["C", 0.9993, 0.8335, 0.5937], ["C", 0.999, 0.3333, 0.5933], ["Si", 0.1671, 0.6672, 0.5517], ["Si", 0.3333, 0.9997, 0.5512], ["Si", 0.1665, 0.1671, 0.5516], ["Si", 0.3334, 0.4998, 0.5513], ["Si", 0.4997, 0.8328, 0.5513], ["Si", 0.4996, 0.3337, 0.5512], ["Si", 0.6671, 0.6673, 0.5517], ["Si", 0.8333, 0.9996, 0.5517], ["Si", 0.6671, 0.1675, 0.5512], ["Si", 0.834, 0.5003, 0.5514], ["Si", 0.9993, 0.8329, 0.5517], ["Si", 0.9996, 0.3331, 0.5515], ["C", 0.1667, 0.5, 0.5375], ["C", 0.3333, 0.8333, 0.5375], ["C", 0.1667, 1.0, 0.5375], ["C", 0.3333, 0.3333, 0.5375], ["C", 0.5, 0.6667, 0.5375], ["C", 0.5, 0.1667, 0.5375], ["C", 0.6667, 0.5, 0.5375], ["C", 0.8333, 0.8333, 0.5375], ["C", 0.6667, 1.0, 0.5375], ["C", 0.8333, 0.3333, 0.5375], ["C", 0.0, 0.6667, 0.5375], ["C", 0.0, 0.1667, 0.5375], ["Si", 0.1667, 0.5, 0.4956], ["Si", 0.3333, 0.8333, 0.4956], ["Si", 0.1667, 1.0, 0.4956], ["Si", 0.3333, 0.3333, 0.4956], ["Si", 0.5, 0.6667, 0.4956], ["Si", 0.5, 0.1667, 0.4956], ["Si", 0.6667, 0.5, 0.4956], ["Si", 0.8333, 0.8333, 0.4956], ["Si", 0.6667, 1.0, 0.4956], ["Si", 0.8333, 0.3333, 0.4956], ["Si", 0.0, 0.6667, 0.4956], ["Si", 0.0, 0.1667, 0.4956], ["C", 0.1667, 0.6667, 0.4816], ["C", 0.3333, 0.0, 0.4816], ["C", 0.1667, 0.1667, 0.4816], ["C", 0.3333, 0.5, 0.4816], ["C", 0.5, 0.8333, 0.4816], ["C", 0.5, 0.3333, 0.4816], ["C", 0.6667, 0.6667, 0.4816], ["C", 0.8333, 0.0, 0.4816], ["C", 0.6667, 0.1667, 0.4816], ["C", 0.8333, 0.5, 0.4816], ["C", 0.0, 0.8333, 0.4816], ["C", 0.0, 0.3333, 0.4816], ["Si", 0.1667, 0.6667, 0.4398], ["Si", 0.3333, 0.0, 0.4398], ["Si", 0.1667, 0.1667, 0.4398], ["Si", 0.3333, 0.5, 0.4398], ["Si", 0.5, 0.8333, 0.4398], ["Si", 0.5, 0.3333, 0.4398], ["Si", 0.6667, 0.6667, 0.4398], ["Si", 0.8333, 0.0, 0.4398], ["Si", 0.6667, 0.1667, 0.4398], ["Si", 0.8333, 0.5, 0.4398], ["Si", 0.0, 0.8333, 0.4398], ["Si", 0.0, 0.3333, 0.4398], ["C", 1.0, 0.5, 0.426], ["C", 0.1667, 0.8333, 0.426], ["C", 0.0, 0.0, 0.426], ["C", 0.1667, 0.3333, 0.426], ["C", 0.3333, 0.6667, 0.426], ["C", 0.3333, 0.1667, 0.426], ["C", 0.5, 0.5, 0.426], ["C", 0.6667, 0.8333, 0.426], ["C", 0.5, 1.0, 0.426], ["C", 0.6667, 0.3333, 0.426], ["C", 0.8333, 0.6667, 0.426], ["C", 0.8333, 0.1667, 0.426], ["Si", 1.0, 0.5, 0.384], ["Si", 0.1667, 0.8333, 0.384], ["Si", 0.0, 0.0, 0.384], ["Si", 0.1667, 0.3333, 0.384], ["Si", 0.3333, 0.6667, 0.384], ["Si", 0.3333, 0.1667, 0.384], ["Si", 0.5, 0.5, 0.384], ["Si", 0.6667, 0.8333, 0.384], ["Si", 0.5, 1.0, 0.384], ["Si", 0.6667, 0.3333, 0.384], ["Si", 0.8333, 0.6667, 0.384], ["Si", 0.8333, 0.1667, 0.384], ["C", 0.1667, 0.6667, 0.37], ["C", 0.3333, 0.0, 0.37], ["C", 0.1667, 0.1667, 0.37], ["C", 0.3333, 0.5, 0.37], ["C", 0.5, 0.8333, 0.37], ["C", 0.5, 0.3333, 0.37], ["C", 0.6667, 0.6667, 0.37], ["C", 0.8333, 0.0, 0.37], ["C", 0.6667, 0.1667, 0.37], ["C", 0.8333, 0.5, 0.37], ["C", 0.0, 0.8333, 0.37], ["C", 0.0, 0.3333, 0.37], ["H", 0.1667, 0.6667, 0.3463], ["H", 0.3333, 0.0, 0.3463], ["H", 0.1667, 0.1667, 0.3463], ["H", 0.3333, 0.5, 0.3463], ["H", 0.5, 0.8333, 0.3463], ["H", 0.5, 0.3333, 0.3463], ["H", 0.6667, 0.6667, 0.3463], ["H", 0.8333, 0.0, 0.3463], ["H", 0.6667, 0.1667, 0.3463], ["H", 0.8333, 0.5, 0.3463], ["H", 0.0, 0.8333, 0.3463], ["H", 0.0, 0.3333, 0.3463], ["Si", 0.0018, 0.4972, 0.999], ["Si", 0.1713, 0.8318, 0.9994], ["Si", 0.9971, 0.9958, 0.9999], ["Si", 0.166, 0.3344, 0.0006], ["Si", 0.3342, 0.6652, 0.0], ["Si", 0.3274, 0.162, 0.0], ["Si", 0.5001, 0.5032, 0.0004], ["Si", 0.666, 0.8326, 0.0018], ["Si", 0.4978, 0.9984, 0.0006], ["Si", 0.6638, 0.3291, 0.9998], ["Si", 0.8306, 0.659, 0.998], ["Si", 0.829, 0.1644, 0.9999], ["C", 0.167, 0.6643, 0.0135], ["C", 0.3329, 0.9994, 0.0143], ["C", 0.163, 0.1648, 0.0135], ["C", 0.3331, 0.4996, 0.0145], ["C", 0.4986, 0.8322, 0.0141], ["C", 0.4972, 0.3321, 0.0124], ["C", 0.6691, 0.6664, 0.0141], ["C", 0.8332, 0.9995, 0.0139], ["C", 0.6635, 0.1644, 0.0143], ["C", 0.833, 0.4959, 0.0128], ["C", 0.9997, 0.8289, 0.0119], ["C", 0.9974, 0.3304, 0.0137], ["Si", 0.1666, 0.6661, 0.0555], ["Si", 0.3333, 0.9999, 0.0559], ["Si", 0.1657, 0.1662, 0.0556], ["Si", 0.3333, 0.5001, 0.0559], ["Si", 0.4993, 0.8329, 0.0559], ["Si", 0.4993, 0.3329, 0.0552], ["Si", 0.6676, 0.6666, 0.0558], ["Si", 0.8338, 0.0002, 0.0558], ["Si", 0.666, 0.1664, 0.0559], ["Si", 0.8336, 0.4993, 0.0552], ["Si", 0.9998, 0.832, 0.0549], ["Si", 0.9993, 0.3328, 0.0555], ["C", 0.1667, 0.5, 0.0696], ["C", 0.3333, 0.8333, 0.0696], ["C", 0.1667, 1.0, 0.0696], ["C", 0.3333, 0.3333, 0.0696], ["C", 0.5, 0.6667, 0.0696], ["C", 0.5, 0.1667, 0.0696], ["C", 0.6667, 0.5, 0.0696], ["C", 0.8333, 0.8333, 0.0696], ["C", 0.6667, 1.0, 0.0696], ["C", 0.8333, 0.3333, 0.0696], ["C", 0.0, 0.6667, 0.0696], ["C", 0.0, 0.1667, 0.0696], ["Si", 0.1667, 0.5, 0.1116], ["Si", 0.3333, 0.8333, 0.1116], ["Si", 0.1667, 1.0, 0.1116], ["Si", 0.3333, 0.3333, 0.1116], ["Si", 0.5, 0.6667, 0.1116], ["Si", 0.5, 0.1667, 0.1116], ["Si", 0.6667, 0.5, 0.1116], ["Si", 0.8333, 0.8333, 0.1116], ["Si", 0.6667, 1.0, 0.1116], ["Si", 0.8333, 0.3333, 0.1116], ["Si", 0.0, 0.6667, 0.1116], ["Si", 0.0, 0.1667, 0.1116], ["C", 0.1667, 0.6667, 0.1255], ["C", 0.3333, 0.0, 0.1255], ["C", 0.1667, 0.1667, 0.1255], ["C", 0.3333, 0.5, 0.1255], ["C", 0.5, 0.8333, 0.1255], ["C", 0.5, 0.3333, 0.1255], ["C", 0.6667, 0.6667, 0.1255], ["C", 0.8333, 0.0, 0.1255], ["C", 0.6667, 0.1667, 0.1255], ["C", 0.8333, 0.5, 0.1255], ["C", 0.0, 0.8333, 0.1255], ["C", 0.0, 0.3333, 0.1255], ["Si", 0.1667, 0.6667, 0.1674], ["Si", 0.3333, 0.0, 0.1674], ["Si", 0.1667, 0.1667, 0.1674], ["Si", 0.3333, 0.5, 0.1674], ["Si", 0.5, 0.8333, 0.1674], ["Si", 0.5, 0.3333, 0.1674], ["Si", 0.6667, 0.6667, 0.1674], ["Si", 0.8333, 0.0, 0.1674], ["Si", 0.6667, 0.1667, 0.1674], ["Si", 0.8333, 0.5, 0.1674], ["Si", 0.0, 0.8333, 0.1674], ["Si", 0.0, 0.3333, 0.1674], ["C", 1.0, 0.5, 0.1812], ["C", 0.1667, 0.8333, 0.1812], ["C", 0.0, 0.0, 0.1812], ["C", 0.1667, 0.3333, 0.1812], ["C", 0.3333, 0.6667, 0.1812], ["C", 0.3333, 0.1667, 0.1812], ["C", 0.5, 0.5, 0.1812], ["C", 0.6667, 0.8333, 0.1812], ["C", 0.5, 1.0, 0.1812], ["C", 0.6667, 0.3333, 0.1812], ["C", 0.8333, 0.6667, 0.1812], ["C", 0.8333, 0.1667, 0.1812], ["Si", 1.0, 0.5, 0.2231], ["Si", 0.1667, 0.8333, 0.2231], ["Si", 0.0, 0.0, 0.2231], ["Si", 0.1667, 0.3333, 0.2231], ["Si", 0.3333, 0.6667, 0.2231], ["Si", 0.3333, 0.1667, 0.2231], ["Si", 0.5, 0.5, 0.2231], ["Si", 0.6667, 0.8333, 0.2231], ["Si", 0.5, 1.0, 0.2231], ["Si", 0.6667, 0.3333, 0.2231], ["Si", 0.8333, 0.6667, 0.2231], ["Si", 0.8333, 0.1667, 0.2231], ["C", 0.1667, 0.6667, 0.2371], ["C", 0.3333, 0.0, 0.2371], ["C", 0.1667, 0.1667, 0.2371], ["C", 0.3333, 0.5, 0.2371], ["C", 0.5, 0.8333, 0.2371], ["C", 0.5, 0.3333, 0.2371], ["C", 0.6667, 0.6667, 0.2371], ["C", 0.8333, 0.0, 0.2371], ["C", 0.6667, 0.1667, 0.2371], ["C", 0.8333, 0.5, 0.2371], ["C", 0.0, 0.8333, 0.2371], ["C", 0.0, 0.3333, 0.2371], ["H", 0.1667, 0.6667, 0.2608], ["H", 0.3333, 0.0, 0.2608], ["H", 0.1667, 0.1667, 0.2608], ["H", 0.3333, 0.5, 0.2608], ["H", 0.5, 0.8333, 0.2608], ["H", 0.5, 0.3333, 0.2608], ["H", 0.6667, 0.6667, 0.2608], ["H", 0.8333, 0.0, 0.2608], ["H", 0.6667, 0.1667, 0.2608], ["H", 0.8333, 0.5, 0.2608], ["H", 0.0, 0.8333, 0.2608], ["H", 0.0, 0.3333, 0.2608], ["O", 0.012, 0.3246, 0.8119], ["Ti", 0.8076, 0.9182, 0.9348], ["O", 0.9746, 0.0243, 0.9092], ["O", 0.1979, 0.7979, 0.7381], ["O", 0.4771, 0.8068, 0.9169], ["Ti", 0.2601, 0.9734, 0.7896], ["O", 0.5284, 0.321, 0.6949], ["O", 0.0334, 0.3379, 0.9124], ["Ti", 0.1597, 0.3851, 0.7282], ["O", 0.5074, 0.5306, 0.9647], ["O", 0.6939, 0.7544, 0.9165], ["O", 0.3431, 0.0078, 0.6923], ["Ti", 0.1938, 0.4334, 0.8372], ["O", 0.731, 0.6341, 0.7848], ["Sn", 0.7565, 0.4859, 0.9303], ["O", 0.5957, 0.8296, 0.7978], ["O", 0.0956, 0.4658, 0.7559], ["Sn", 0.3217, 0.0103, 0.8695], ["Ti", 0.3386, 0.8616, 0.9347], ["O", 0.6181, 0.6373, 0.6939], ["O", 0.1658, 0.3535, 0.6433], ["O", 0.3113, 0.1033, 0.7601], ["O", 0.8426, 0.4448, 0.7879], ["Sn", 0.5025, 0.1633, 0.6656], ["O", 0.8072, 0.2601, 0.7426], ["O", 0.6535, 0.83, 0.6442], ["Ti", 0.8926, 0.1323, 0.8296], ["O", 0.2883, 0.0763, 0.8252], ["O", 0.4955, 0.0371, 0.9083], ["O", 0.8673, 0.9123, 0.7513], ["O", 0.0195, 0.4966, 0.9626], ["Ti", 0.9752, 0.0261, 0.7212], ["O", 0.0451, 0.3797, 0.6978], ["Ti", 0.1642, 0.0614, 0.9347], ["O", 0.2988, 0.1395, 0.9641], ["O", 0.8972, 0.9722, 0.8197], ["Ti", 0.9309, 0.3441, 0.7771], ["O", 0.349, 0.4225, 0.8592], ["O", 0.1592, 0.817, 0.8575], ["O", 0.7732, 0.1408, 0.7944], ["Ti", 0.5062, 0.6562, 0.9368], ["O", 0.8295, 0.5139, 0.7043], ["Sn", 0.6926, 0.0039, 0.6702], ["O", 0.199, 0.6716, 0.917], ["Ti", 0.6725, 0.4447, 0.7837], ["O", 0.3487, 0.5137, 0.9164], ["Ti", 0.5829, 0.9315, 0.8851], ["O", 0.5945, 0.3312, 0.7488], ["Ti", 0.476, 0.6525, 0.6747], ["O", 0.496, 0.9987, 0.9637], ["O", 0.3175, 0.5267, 0.6956], ["O", 0.3981, 0.2212, 0.8713], ["Ti", 0.7142, 0.3145, 0.7197], ["O", 0.5628, 0.7897, 0.8593], ["O", 0.664, 0.835, 0.9654], ["Sn", 0.1533, 0.9949, 0.6687], ["O", 0.0678, 0.8478, 0.7894], ["O", 0.5157, 0.0092, 0.6425], ["Ti", 0.3927, 0.3754, 0.8969], ["O", 0.8318, 0.6573, 0.6444], ["O", 0.0081, 0.0075, 0.6438], ["O", 0.7779, 0.0925, 0.8624], ["O", 0.016, 0.5043, 0.6434], ["O", 0.3337, 0.1596, 0.6434], ["Ti", 0.3656, 0.2352, 0.7283], ["Ti", 0.9449, 0.1682, 0.8926], ["O", 0.8245, 0.1608, 0.6433], ["O", 0.3132, 0.6147, 0.8219], ["O", 0.6613, 0.3178, 0.9631], ["O", 0.5712, 0.4522, 0.9115], ["O", 0.8429, 0.0172, 0.6975], ["O", 0.3359, 0.6476, 0.6434], ["O", 0.1712, 0.3544, 0.9646], ["Sn", 0.596, 0.9877, 0.7757], ["O", 0.7443, 0.0373, 0.9149], ["Sn", 0.0317, 0.6902, 0.7092], ["O", 0.0486, 0.2141, 0.8579], ["Sn", 0.8782, 0.8357, 0.7894], ["O", 0.9892, 0.988, 0.9627], ["O", 0.0425, 0.2004, 0.7411], ["Ti", 0.1521, 0.4898, 0.6662], ["O", 0.8219, 0.6419, 0.9616], ["O", 0.5445, 0.3594, 0.8125], ["O", 0.2511, 0.3208, 0.8101], ["O", 0.5023, 0.9673, 0.7383], ["Sn", 0.0727, 0.6433, 0.8823], ["Ti", 0.6641, 0.1519, 0.9372], ["O", 0.5061, 0.511, 0.6441], ["O", 0.807, 0.1549, 0.964], ["Ti", 0.3543, 0.8586, 0.7118], ["Ti", 0.4596, 0.7948, 0.8276], ["O", 0.5038, 0.8329, 0.6902], ["O", 0.2314, 0.9554, 0.9121], ["O", 0.6582, 0.3429, 0.6433], ["O", 0.8914, 0.6084, 0.8988], ["O", 0.2369, 0.2246, 0.9148], ["O", 0.1928, 0.6863, 0.6891], ["O", 0.0033, 0.8559, 0.7004], ["O", 0.3358, 0.3693, 0.7395], ["O", 0.4037, 0.9201, 0.7967], ["Ti", 0.3669, 0.2858, 0.831], ["Ti", 0.1559, 0.4788, 0.9387], ["O", 0.7501, 0.3042, 0.9138], ["O", 0.3418, 0.6673, 0.963], ["O", 0.2008, 0.8397, 0.9635], ["O", 0.6583, 0.1627, 0.6917], ["O", 0.1672, 0.8483, 0.6438], ["Sn", 0.6732, 0.519, 0.6701], ["O", 0.1902, 0.1352, 0.7033], ["O", 0.0949, 0.4975, 0.8602], ["O", 0.4619, 0.9469, 0.8547]]}, "definitions": "The barrier for holes is the channel's valence edge less the insulator's, and that for electrons is the insulator's conduction edge less the channel's. By our own rule, the glass's valence edge passes over one filled level for every 20 anions, which in oxides usually puts it 0.2 to 0.7 eV under the highest, and with nitrogen can put it further. Its conduction edge passes over up to as many empty levels that are spread over fewer than ten atoms.", "run_times": ["r²SCAN and HSE06 on the channel's crystal (8 atoms): 8 s on 16 vCPUs (Intel Xeon).", "melt, quench and vibrations of the glass with PET-MAD, 6 runs (108 atoms): 1,646 to 2,138 s each on 4 vCPUs (AMD EPYC).", "r²SCAN relaxation of the glass in the DFT code, 6 runs (108 atoms): 131 to 361 s each on 16 vCPUs (AMD EPYC).", "levels of the glass in the DFT code, once with HSE06 and twice with dielectric-dependent PBE0, 6 runs (108 atoms): 408 to 1,243 s each on 16 vCPUs (AMD EPYC, Intel Xeon).", "melt and quench of the insulator on the channel with PET-MAD, 10 runs (279 atoms): 674 to 2,128 s each on 16 vCPUs (AMD EPYC, Intel Xeon).", "r²SCAN relaxation of the stack in the DFT code, 10 runs (375 atoms): 202 to 1,259 s each on 16 vCPUs (AMD EPYC, Intel Xeon)."]}